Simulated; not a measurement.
{"formula": "Ti2Mo", "space_group": "C2/m", "property": "plasma frequency and Fermi velocity", "method": {"name": "r²SCAN", "program": "The DFT code and BoltzTraP2 26.3.1", "known_error": "In our tests on 28 metals, its plasma frequencies missed the measured ones by 13% in the median and were mostly too high, most of all in the magnets Fe and FeSn, at 1.7 and 2.6 times the measured."}, "notes": ["BoltzTraP2 interpolated the bands from 1552 irreducible k-points. The sums over the Fermi surface are at 300 K, without spin–orbit coupling. The plasma frequency is Drude's, unscreened. All electrons are taken to have one mean free path λ, which isn't calculated. Correlations that make electrons heavier are left out.", "These are the figures of the magnetic order that is given, and can change much with that order."], "caution": "The crystal's structure or ground state is in some doubt; see the notes after the results.", "values": {"plasma_frequency_eV": 4.41, "rms_fermi_velocity_1e5_m_per_s": 3.16, "resistivity_times_mean_free_path_1e-16_ohm_m2": 8.52, "lowest_plasma_frequency_eV": 3.49, "highest_plasma_frequency_eV": 4.86, "resistivity_times_mean_free_path_along_best_axis_1e-16_ohm_m2": 6.94, "resistivity_times_mean_free_path_along_worst_axis_1e-16_ohm_m2": 13.3}, "structure": {"cell": {"a": 4.546, "b": 4.555, "c": 5.122, "beta": 111.76}, "sites": [["Ti", "4i", 0.3333, 0, 0.6942], ["Mo", "2a", 0, 0, 0]], "relaxed_in": "r²SCAN", "starting_structure": "a calculated one from the Alexandria database"}, "ground_state": {"method": "r²SCAN", "program": "dft", "energy_above_hull_meV_per_atom": 46, "magnetic_order": "antiferromagnetic", "kind_of_order_is_decided_in_this_method": false}, "notes_on_the_results": {"notes": ["The plasma frequency is 4.86 eV at 11° from a, 4.75 along b and 3.49 at 11° from the normal to the ab plane, with a root mean square of 4.41. On their own k-mesh, these sums have 1.23 states per eV and atom at the Fermi level.", "The resistivity times λ is 6.94 × 10⁻¹⁶ Ω m² along b, 7.53 at 9° from the normal to the bc plane and 13.3 at 9° from c, with a harmonic mean of 8.52.", "The remaining notes are on the crystal's structure and ground state.", "The crystal lies 46 meV per atom above another structure of this formula, one built by analogy with a form of TiTaMo, in space group C2/m too but with its atoms arranged differently.", "The magnetic order is undecided, since the lowest states are too close to rank with confidence. DFT often gives a metal weak moments that the real one lacks, so this one's may not be real."]}, "run_times": {"this_property": ["r²SCAN single point with band energies, 6 runs (6 atoms, 2,304 k-points, spin-polarised): from 40 s (bands at 320 k-points) to 87 s (bands at 776 k-points) on 16 vCPUs (Intel Xeon), summing to 6.2 min.", "BoltzTraP2, band interpolation and Boltzmann transport, 3 runs (6 atoms, 16 bands): from 6 s (216 irreducible k-points) to 13 s (1,552 irreducible k-points) on 4 vCPUs (AMD EPYC), summing to 25 s.", "Together these used 1.7 vCPU-hours."]}}